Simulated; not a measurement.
{"formula": "C6H10AuCl", "space_group": "P4_1", "property": "effective masses", "method": {"name": "r²SCAN+rVV10 without spin–orbit coupling or phonons, as the bare bands' conductivity masses, averaged over each edge's carriers at 300 K", "program": "The DFT code and BoltzTraP2 26.3.1", "known_error": "We have no test on crystals of molecules or on bands as narrow as its electrons', whose masses depend strongly on the functional, and whose real carriers often hop as small polarons."}, "notes": ["A carrier's mass is the harmonic mean over directions.", "The distance to the next band is the least at one k-point, among the states within 0.1 eV of the edge.", "Spin–orbit coupling on its heavy atoms can change the masses markedly.", "Values are capped at 50 mₑ. A heavier mass is only rough, and the interpolation's noise can make it far too light.", "Coordinates of k are in the reciprocal axes of the conventional cell.", "The remaining notes are on the crystal's structure and ground state.", "In a crystal of molecules, the gap in r²SCAN+rVV10 was typically 35 to 45% narrower than by G₀W₀ in our tests.", "With spin–orbit coupling a gap in r²SCAN+rVV10 is usually too narrow, so it needn't be nearer the real one than the gap without."], "values": {"electron_mass_mₑ": 5.3, "electron_masses_by_direction_mₑ": {"in the ab plane": 4.4, "along c": 8.5}, "electron_density_of_states_mass_mₑ": 5.8, "effective_density_of_conduction_states_at_300_K_per_cm3": 3.5e+20, "conduction_bottom_at": "near k = (0, 0, 0.29)", "distance_to_the_next_conduction_band_eV": 0.0, "hole_mass_mₑ": 2.7, "hole_masses_by_direction_mₑ": {"in the ab plane": "over 50", "along c": 0.92}, "hole_density_of_states_mass_mₑ": 6.9, "effective_density_of_valence_states_at_300_K_per_cm3": 4.6e+20, "valence_top_at": "Γ", "distance_to_the_next_valence_band_eV": 0.25}, "structure": {"cell": {"a": 8.27, "c": 10.984}, "sites": [["Au", "4a", 0.0865, 0.1106, -0.0025], ["C", "4a", 0.024, 0.6684, 0.7777], ["C", "4a", 0.0821, 0.236, 0.3132], ["C", "4a", 0.1271, 0.5304, 0.7483], ["C", "4a", 0.1696, 0.7688, 0.1145], ["C", "4a", 0.2671, 0.5125, 0.8382], ["C", "4a", 0.3031, 0.6575, 0.1616], ["H", "4a", 0.0518, 0.4218, 0.7509], ["H", "4a", 0.0872, 0.8003, 0.1888], ["H", "4a", 0.0958, 0.7083, 0.0451], ["H", "4a", 0.1712, 0.5445, 0.655], ["H", "4a", 0.2215, 0.4776, 0.9276], ["H", "4a", 0.2485, 0.5485, 0.1995], ["H", "4a", 0.2829, 0.3721, 0.4833], ["H", "4a", 0.3329, 0.6261, 0.847], ["H", "4a", 0.3499, 0.4188, 0.8066], ["H", "4a", 0.377, 0.386, 0.3389], ["Cl", "4a", 0.1191, 0.7217, 0.4393]], "relaxed_in": "r²SCAN+rVV10", "starting_structure": "a measured one from the Crystallography Open Database"}, "ground_state": {"method": "r²SCAN+rVV10", "program": "dft", "energy_above_hull_meV_per_atom": 158, "magnetic_order": "none"}, "notes_on_the_results": {"notes": ["The conduction band comes within 0.02 eV of its bottom at Γ too.", "Holes, whose edge lies at Γ: 280 mₑ in the ab plane and 0.92 along c, with a harmonic mean of 2.75. Their density-of-states mass, with all bands and valleys, is 6.94 mₑ. At the edge's own wavevector, the next band lies 0.34 eV lower. Among the states within 0.1 eV of the edge, that vertical distance falls to about 0.25 eV.", "The remaining notes are on the crystal's structure and ground state.", "Its volume ends 5% smaller than in the measured structure from which it began. The calculation leaves out thermal and zero-point expansion."]}, "run_times": {"this_property": ["r²SCAN+rVV10 single point with band energies, 6 runs (72 atoms, 3×3×3 k-mesh): from 15 s (bands at 1 k-point) to 2.8 min (bands at 111 k-points) on 16 vCPUs, summing to 9.2 min.", "BoltzTraP2, band interpolation and Boltzmann transport (72 atoms, 10 bands, 349 irreducible k-points): 3 s on 4 vCPUs (Intel Xeon).", "Together these used 2.5 vCPU-hours."]}}